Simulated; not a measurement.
{"formula": "Na4B2O5", "space_group": "C2/c", "property": "Seebeck coefficient against doping and temperature", "of": {"carriers": "electrons"}, "method": {"name": "Boltzmann equation at a constant relaxation time, on HSE06's bands with spin–orbit coupling, as our own script fitted them to its levels and r²SCAN's", "program": "The DFT code and BoltzTraP2 26.3.1", "known_error": "In our only tests with gaps over 1 eV in r²SCAN, on three oxides and TiCoSb, whose gaps reach 2.2 eV, it fell short of all 14 measured coefficients, typically by a third."}, "notes": ["BoltzTraP2 interpolated the bands from 190 k-points that symmetry leaves distinct, and misses further points near the edges by about 1 meV.", "Each mass is that of one parabolic band with as many electrons and the same conductivity or Seebeck coefficient.", "The values without an axis are for grains of all orientations side by side. In so low a symmetry the axes are the conductivity's principal ones, which are found anew at each doping and temperature.", "While one sign of carrier conducts, the coefficient depends on how the relaxation time changes with energy, and not on its length. The second set of values has scattering in proportion to the density of states, which in doped crystals missed measurements by more, nearly always falling short, and sometimes had the wrong sign.", "The highest power factor is sought among the dopings of 10¹⁷ to 10²¹ per cm³ that give the coefficient the carriers' own sign, and leave the Fermi level within 0.5 eV of the gap.", "Doping only moves the Fermi level in the static crystal's bands, which is crude at 10²¹ per cm³. Phonon drag and polarons are left out, and whether the crystal can be so doped or so heated isn't calculated.", "The remaining notes are on the crystal's structure and ground state.", "The gap in r²SCAN is typically 20 to 30% too narrow, by our tests."], "caution": "Some of these results are doubtful; see the notes after them.", "structure": {"cell": {"a": 10.605, "b": 7.965, "c": 6.213, "beta": 110.46}, "sites": [["Na", "8f", 0.133, 0.0368, 0.4226], ["Na", "8f", 0.1417, 0.3267, 0.7734], ["B", "8f", 0.0914, 0.3377, 0.1669], ["O", "4e", 0, 0.4279, 0.25], ["O", "8f", 0.0452, 0.197, 0.0397], ["O", "8f", 0.2167, 0.4021, 0.2152]], "relaxed_in": "r²SCAN", "starting_structure": "a measured one from the Crystallography Open Database"}, "values": {"net_doping_per_cm3": [1e+18, 1e+19, 1e+20, 1e+21], "seebeck_coefficient_microvolt_per_K": {"300 K": [-412, -220, -72, null], "600 K": [-502, -306, -130, null], "900 K": [-555, -358, -172, null]}, "seebeck_coefficient_with_scattering_by_density_of_states_microvolt_per_K": {"300 K": [-363, -177, -48, null], "600 K": [-454, -260, -94, null], "900 K": [-506, -310, -130, null]}, "seebeck_coefficient_by_axis_microvolt_per_K": {"best conducting": {"300 K": [-412, -220, -73, null], "600 K": [-502, -306, -130, null], "900 K": [-556, -358, -173, null]}, "second": {"300 K": [-412, -220, -72, null], "600 K": [-502, -306, -129, null], "900 K": [-554, -357, -172, null]}, "third": {"300 K": [-411, -220, -72, null], "600 K": [-501, -305, -129, null], "900 K": [-554, -357, -171, null]}}, "conductivity_over_relaxation_time_1e18_per_ohm_m_s": {"300 K": [0.053, 0.53, 5.1, null], "600 K": [0.052, 0.52, 5.1, null], "900 K": [0.051, 0.51, 5.0, null]}, "conductivity_over_relaxation_time_by_axis_1e18_per_ohm_m_s": {"best conducting": {"300 K": [0.057, 0.57, 5.6, null], "600 K": [0.056, 0.56, 5.5, null], "900 K": [0.055, 0.55, 5.5, null]}, "second": {"300 K": [0.051, 0.5, 4.9, null], "600 K": [0.05, 0.5, 4.9, null], "900 K": [0.049, 0.49, 4.8, null]}, "third": {"300 K": [0.05, 0.5, 4.9, null], "600 K": [0.049, 0.49, 4.8, null], "900 K": [0.048, 0.48, 4.7, null]}}, "fermi_level_above_the_conduction_band_bottom_eV": {"300 K": [-0.06, 0.01, 0.14, null], "600 K": [-0.17, -0.05, 0.13, null], "900 K": [-0.31, -0.12, 0.1, null]}, "conductivity_mass_in_electron_masses": {"300 K": [0.54, 0.54, 0.55, null], "600 K": [0.55, 0.55, 0.56, null], "900 K": [0.56, 0.56, 0.57, null]}, "seebeck_mass_in_electron_masses": {"300 K": [0.53, 0.53, 0.54, null], "600 K": [0.53, 0.53, 0.54, null], "900 K": [0.54, 0.54, 0.54, null]}, "highest_power_factor_over_relaxation_time_1e10_W_per_m_K2_s": {"300 K": 3.0, "600 K": 8.5, "900 K": 15}, "doping_at_that_power_factor_per_cm3": {"300 K": 4e+19, "600 K": 1e+20, "900 K": 2e+20}, "seebeck_coefficient_at_that_power_factor_microvolt_per_K": {"300 K": -128, "600 K": -132, "900 K": -135}, "gap_of_these_bands_eV": 5.67}, "ground_state": {"method": "r²SCAN", "program": "dft", "energy_above_hull_meV_per_atom": 0, "magnetic_order": "none"}, "notes_on_the_results": {"notes": ["The bands are r²SCAN's, corrected by a fit to HSE06's own levels at 38 k-points. Near the edges the fit misses a point that is left out of it by about 2 meV, on average.", "The bands have a gap of 5.67 eV, against a gap of 4.55 eV in r²SCAN with spin–orbit coupling.", "Within 0.3 eV of their bottom, the conduction bands have minima at Γ (one valley).", "A null Seebeck coefficient at one doping is where the Fermi level would lie over 0.5 eV beyond the gap, which wasn't calculated."]}, "run_times": {"this_property": ["r²SCAN+SOC single point with band energies, 6 runs (22 atoms, 36 k-points): from 14 s (bands at 42 k-points) to 35 s (bands at 63 k-points) on 16 vCPUs (AMD EPYC), summing to 2.3 min.", "Gaussian-process model of a hybrid's correction to the bands, 3 runs: 2 s each on 4 vCPUs (Intel Xeon), summing to 6 s.", "HSE06+SOC single point with band energies, 2 runs (22 atoms, 18 k-points, light settings): 1.7 min (bands at 12 k-points) and 2.4 min (bands at 18 k-points) on 16 vCPUs.", "BoltzTraP2, band interpolation and Boltzmann transport (22 atoms, 11 bands, 190 irreducible k-points): 5 s on 4 vCPUs (Intel Xeon).", "BoltzTraP2, band interpolation and search for valleys (22 atoms, 11 bands, 190 irreducible k-points): 3 s on 4 vCPUs (Intel Xeon).", "Together these used 1.7 vCPU-hours."]}}